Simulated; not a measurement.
{"formula": "Ni5As2", "space_group": "P6_3cm", "property": "orbital make-up of the electronic states", "method": {"name": "r²SCAN, with Löwdin's projections of the states", "program": "our DFT code", "known_error": "In our tests on 61 crystals, our DFT code and VASP agreed within 0.05 eV on a centre and 1 point on a share nine times in ten, but another choice of orbitals often changes a share by 10 to 60% of itself, and typically moves a centre by 0.1 eV, or by 0.3 for an early metal's d and 0.7 for a metal's p."}, "notes": ["Our DFT code projects the states on free atoms' orbitals, made orthogonal by Löwdin's method, and our own script averages over energy, so counts and shares are approximate.", "A shell's centre is the mean energy of the middle 80% of its filled states, over all its element's atoms, and its marks are the means around their 10% and 90% points. Its count includes its share of the bonds, so a formally empty shell has one too.", "Energies are from the Fermi level, and states are counted down to −12 eV, or −17 for As 4s and As 4p. A shell may have gaps between its marks, so its centre is a mean and needn't be a level. Weight in a distant band can pull a mark far out, and the centre too.", "Densities of states are of both spins, and are converged to about 5%, except beside narrow peaks and in dips. Those at the Fermi level are averaged over about 0.1 eV, so beside a steep edge they take in its tail.", "The rest of the states lies in shells that aren't named, such as most elements' outer s, or in no orbital, as between the atoms. Most metals' empty p shells aren't projected on, so their neighbours' counts and shares take in part of that weight."], "structure": {"cell": {"a": 6.743, "c": 12.443}, "sites": [["Ni", "2a", 0, 0, 0], ["Ni", "4b", "1/3", "2/3", 0.1466], ["Ni", "6c", 0.2485, 0, 0.1726], ["Ni", "6c", 0.3113, 0, 0.38], ["Ni", "6c", 0.3744, 0, 0.9842], ["Ni", "6c", 0.3748, 0, 0.771], ["As", "2a", 0, 0, 0.3064], ["As", "4b", "1/3", "2/3", 0.3453], ["As", "6c", 0.3306, 0, 0.5741]], "relaxed_in": "r²SCAN", "starting_structure": "a calculated one from the Materials Project"}, "values": {"filled_shells": {"Ni 3d": {"electrons_per_atom": 8.9, "centre_eV": -2.02, "lower_mark_eV": -4.1, "upper_mark_eV": -0.7}, "As 4s": {"electrons_per_atom": 1.6, "centre_eV": -12.94, "lower_mark_eV": -14.0, "upper_mark_eV": -8.2}, "As 4p": {"electrons_per_atom": 3.8, "centre_eV": -5.61, "lower_mark_eV": -7.6, "upper_mark_eV": -2.5}}, "states_at_the_fermi_level_per_eV_per_atom": 0.46, "mean_states_per_eV_per_atom_in_ranges_from_the_fermi_level": {"−1.5 to 0 eV": 1.62, "−0.3 to 0 eV": 0.68, "0 to 0.3 eV": 0.42, "0 to 1.5 eV": 0.43}, "shares_at_the_fermi_level_percent": {"Ni 3d": 75, "As 4p": 15, "As 4s": 2, "the rest": 7}, "states_at_the_fermi_level_per_eV_per_atom_of_its_element": {"Ni 3d": 0.48, "As 4s": 0.04, "As 4p": 0.24}}, "ground_state": {"method": "r²SCAN", "program": "our DFT code", "energy_above_hull_meV_per_atom": 3, "magnetic_order": "none"}, "notes_on_the_results": {"notes": ["Within 1.5 eV of the Fermi level the density of states, per eV and atom and averaged over about 0.1 eV, is highest (2.44) at −1.20 eV. Within 1.5 eV of the Fermi level it is lowest (0.35) at the upper end of that range.", "The remaining notes are on the crystal's structure and ground state.", "An estimate puts this formula's other structure higher. It rests on a stored DFT result in our DFT code's r²SCAN+rVV10, shifted by a fit to the scale of our DFT code's r²SCAN. Only the shift depends on a structure that a learned potential relaxed."]}, "run_times": {"this_property": ["Our DFT code, r²SCAN single point with density of states (42 atoms, 108 k-points, 726-point k-mesh for the density of states): 8.3 min on 16 vCPUs (Intel Xeon)."]}}